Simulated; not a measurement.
{"property": "hyperfine couplings of a paramagnetic defect, as ESR and ENDOR would see them", "host": "bixbyite Y₂O₃", "formula": "Y2O3", "defect": "Al on a site of Y next to N on a site of O", "symbol": "Al_Y–N_O", "charge": 2, "spin_S": "1/2", "lies_on": "site 2 of Y's 2 kinds (6 O at a mean 2.28 Å in the crystal)", "method": "Every coupling is calculated by DFT, and not measured, in the plane-wave PAW program VASP 6.6.1 (a patched build), with the tensors as in Szász, Hornos, Marsman and Gali (Phys. Rev. B 88, 075202). Each is under its method's name: the screened hybrid HSE06; DD-PBE0, an unscreened hybrid with a share of 1/ε∞ = 0.267 of exact exchange (with ε∞ from r²SCAN in our DFT code); the meta-GGA r²SCAN; or the GGA PBEsol. With less exact exchange a trapped carrier tends to spread further. The cell has 160 sites, on r²SCAN's lattice from our DFT code, with the Γ point alone, a cutoff of 400 eV and the PAW files Al_GW, N, O and Y_sv. The starting structure and the spin came from an earlier search over sites, shapes and spins, in r²SCAN and HSE06 in our DFT code. HSE06 relaxed it at that spin, aiming at forces under 0.05 eV/Å. Each method was then made self-consistent at that one structure and spin, from HSE06's orbitals. The contact term includes VASP's perturbative term for the core's polarisation at N and O, which VASP finds with a GGA's potential in every method. It leaves out the frozen core's polarisation at Al and Y. The calculation is scalar-relativistic, with no spin–orbit coupling, and so has no g shift and no orbital term. It has no vibrations either. Nuclear spins, moments and abundances are from EasySpin's table, after Stone (IAEA INDC(NDS)-0658 and 0650).", "lab_check": "For nuclei other than transition-metal guests' own, the method passed its check against 73 measured couplings of 45 centres: HSE06's median error in a coupling's size was 7%, with 65 within 30%. DD-PBE0's was 7%, r²SCAN's 10% and PBEsol's 19%. HSE06's median error in 16 measured quadrupole couplings' sizes was 8%, and 58 of 71 centres had the point group of their source's model. Signs weren't checked, and many of the measured values were read from abstracts or from others' tables. Another 8 measured centres have no finished calculation.", "known_error": "In tests in HSE06 on a few centres, the largest coupling of the atom with the most spin changed by up to 7% in a cell twice as large (5 centres, in SiC, AlN, Si₃N₄ and HfO₂), by up to 3% with a higher cutoff and finer grids (9 centres), and by under 1% when relaxed further (10). In the first two of those tests, weaker couplings changed by up to 11% and 6%. All of those were at the Γ point. For five more centres in smaller cells of InGaZnO₄, In₂O₃ and ZnO, three of them at a mean-value point, the higher cutoff and finer grids changed none by over 4%. In narrower gaps the spin reaches further, and the errors are larger: for Se⁺ in Si, in PBEsol, 512 sites on a mesh changed the nearest Si's coupling by about 20%, and a weaker one by over a factor of two. Each PAW file was tested on a few small radicals or free ions, against all-electron X2C in PySCF in the same functional, with the coupling's operator by our own code. Each isotope below has VASP's error in a for the worst test with s-like spin, and for the worst with pure p or d spin, whose a comes from polarisation alone, where there was such a test. Those errors are percentages of the all-electron HSE06 value, and a positive one lies on the side away from zero. With p or d spin, much of r²SCAN's and PBEsol's difference from HSE06 in a is this error in the core's treatment, so b and the atoms' spins compare the functionals more fairly. The field gradients weren't tested in that way. Quadrupole couplings of B, Zn, Ga, Ge and In may be somewhat off. Searching 61 defects again, with three times the random moves, found a lower state at 7 of their 183 stable charges (4%).", "definitions": "Couplings are for H = S·A·I, with the state's whole spin S, and include the sign of the isotope's magnetic moment. The isotropic part a is the contact term. The axial part b is half of the dipolar principal value of largest size, so an axial tensor has a + 2b along its axis and a − b across it. At g = 2, 28.0 MHz splits a line by 1 mT. Vzz is the electric field gradient's principal value of largest size, and η is |Vxx − Vyy|/|Vzz|. In the methods other than HSE06, b and Vzz are from the principal values whose axes lie nearest to HSE06's. An atom's spin is the net spin, in electrons, of all the space that is nearer to it than to any other atom, so a vacancy's is shared among its neighbours. The parts by angular momentum are those within its PAW sphere, which misses much of a diffuse orbital and can take in some of a neighbour's. Places are in Å from the defect's middle. They and the axes are in the Cartesian frame of the primitive cell below. A small v is a vacancy.", "notes": ["The quadrupole coupling of Al may be somewhat too small, through its PAW file."], "structure_in_HSE06": {"in_words": "One N lies between the sites, with 1 O at 1.39 Å, 1 Al at 1.92 Å and 1 Y at 2.39 Å. One Al lies 0.60 Å from a 6-fold site of Y, with 3 O at 1.78 to 1.81 Å and 1 N at 1.92 Å. A 4-fold site of O is empty, 1.41 Å from the N and 2.82 Å from the Al. Those two atoms are 1.92 Å apart.", "atoms_as_element_x_y_z_spin": ["N -0.39 0.38 -0.29 0.77", "Al 0.82 -1.01 -0.81 0.00", "O -0.83 0.80 -1.54 0.18", "O 1.86 -1.74 0.45 0.00", "O -0.17 -2.00 -1.95 0.00", "O 1.93 0.11 -1.70 0.01", "Y -2.09 2.05 -0.12 -0.01", "Y 0.80 2.39 2.20 0.00", "Y -2.05 -0.88 2.14 0.00", "O -0.98 -2.31 0.87 0.02", "O -0.56 3.45 0.69 0.00", "O -3.30 0.34 0.68 0.01", "O 1.77 0.64 3.09 0.00"]}, "spin_on_all_atoms_by_element": {"HSE06": {"Al": 0.0, "N": 0.77, "O": 0.23, "Y": 0.0}, "DD-PBE0": {"Al": 0.0, "N": 0.77, "O": 0.23, "Y": 0.0}, "r²SCAN": {"Al": 0.0, "N": 0.75, "O": 0.24, "Y": 0.01}, "PBEsol": {"Al": 0.0, "N": 0.7, "O": 0.28, "Y": 0.01}}, "isotopes": {"¹⁴N": {"I": "1", "γ/2π_MHz/T": 3.078, "Q_barn": 0.02044, "natural_abundance_percent": 99.632, "tests_on_radicals": {"with s-like spin": {"all_electron_a_in_HSE06_MHz": 127, "VASP's_error_percent": {"HSE06": 2, "r²SCAN": 13, "PBEsol": 5}}, "with pure p spin": {"all_electron_a_in_HSE06_MHz": 26.2, "VASP's_error_percent": {"HSE06": 6, "r²SCAN": 67, "PBEsol": 22}}, "VASP's_error_in_b_in_HSE06_percent": 3}}, "²⁷Al": {"I": "5/2", "γ/2π_MHz/T": 11.103, "Q_barn": 0.1466, "natural_abundance_percent": 100.0, "tests_on_radicals": {"with s-like spin": {"all_electron_a_in_HSE06_MHz": 640, "VASP's_error_percent": {"HSE06": -1, "r²SCAN": -5, "PBEsol": 0}}, "with pure p spin": {"all_electron_a_in_HSE06_MHz": -118, "VASP's_error_percent": {"HSE06": 4, "r²SCAN": 11, "PBEsol": -4}}, "VASP's_error_in_b_in_HSE06_percent": 0}}, "¹⁷O": {"I": "5/2", "γ/2π_MHz/T": -5.774, "Q_barn": -0.0256, "natural_abundance_percent": 0.038, "tests_on_radicals": {"with s-like spin": {"all_electron_a_in_HSE06_MHz": -275, "VASP's_error_percent": {"HSE06": 3, "r²SCAN": 15, "PBEsol": 6}}, "with pure p spin": {"all_electron_a_in_HSE06_MHz": -58.8, "VASP's_error_percent": {"HSE06": 5, "r²SCAN": 69, "PBEsol": 19}}, "VASP's_error_in_b_in_HSE06_percent": 2}}, "⁸⁹Y": {"I": "1/2", "γ/2π_MHz/T": -2.095, "natural_abundance_percent": 100.0, "tests_on_radicals": {"with pure d spin": "none", "with s-like spin": {"all_electron_a_in_HSE06_MHz": -782, "VASP's_error_percent": {"HSE06": 3, "r²SCAN": 4, "PBEsol": 3}}, "VASP's_error_in_b_in_HSE06_percent": 8}}}, "about_the_shells": "No symmetry was imposed on the runs. The approximate point group has those of the crystal's operations that keep the nearby atoms within 0.07 Å (0.2 Å in a flexible network, if its bonds match), and the main spins and their couplings within 15%, in HSE06 or on a mesh if one was run. Spins and tensors are averaged over it, since the supercell and its k-point often have less symmetry than the defect. Where they split like nuclei by more than that, the group found is too low. A shell is the nuclei of one element that lie about as far from the defect's middle and whose principal values match within about 5% of the largest, by symmetry or by chance. Its values are their mean, and its place, neighbours and axis are those of one of them. Only the defect's own atoms, those with the most spin and the most strongly coupled are given, and none that lies nearly as close to the defect's image in the next cell. The values are for one frozen structure, whose spin can be gathered on fewer atoms than ESR finds. A real centre that hops or tunnels between like distortions shows their average, and one on another of the host's sites may differ.", "approximate_point_group": "C1", "shells": [{"nucleus": "¹⁴N", "count": 1, "role": "the defect's own and the one with the most spin in HSE06", "place_Å": "-0.39 0.38 -0.29", "neighbours": "1 O at 1.39 Å, 1 Al at 1.92 Å and 1 Y at 2.39 Å", "spin_on_each_atom": {"HSE06": 0.766, "DD-PBE0": 0.77, "r²SCAN": 0.754, "PBEsol": 0.703}, "spin_in_its_sphere_in_HSE06": {"s": 0.02, "p": 0.504}, "isotropic_a_MHz": {"HSE06": 30.2, "DD-PBE0": 30.8, "r²SCAN": 54.5, "PBEsol": 19.5}, "core's_part_of_a_in_HSE06_MHz": -39.0, "axial_b_MHz": {"HSE06": 39.1, "DD-PBE0": 39.3, "r²SCAN": 39.5, "PBEsol": 35.2}, "principal_values_in_HSE06_MHz": [108, -9.94, -7.76], "axis_of_b_in_HSE06": "0.74 0.67 -0.04", "quadrupole_coupling_eQVzz/h_MHz": {"HSE06": -6.63, "DD-PBE0": -6.67, "r²SCAN": -6.68, "PBEsol": -6.13}, "η_in_HSE06": 0.61}, {"nucleus": "²⁷Al", "count": 1, "role": "the defect's own", "place_Å": "0.82 -1.01 -0.81", "from_the_nearest_atom_with_the_most_spin_Å": 1.92, "neighbours": "3 O at 1.78 to 1.81 Å and 1 N at 1.92 Å", "spin_on_each_atom": {"HSE06": 0.0, "DD-PBE0": 0.0, "r²SCAN": -0.002, "PBEsol": 0.002}, "spin_in_its_sphere_in_HSE06": {"s": -0.003, "p": -0.004, "d": 0.001}, "isotropic_a_MHz": {"HSE06": -27.0, "DD-PBE0": -27.3, "r²SCAN": -28.9, "PBEsol": -24.3}, "axial_b_MHz": {"HSE06": -0.6, "DD-PBE0": -0.59, "r²SCAN": -0.54, "PBEsol": -0.64}, "principal_values_in_HSE06_MHz": [-28.2, -26.8, -25.9], "quadrupole_coupling_eQVzz/h_MHz": {"HSE06": -6.12, "DD-PBE0": -6.14, "r²SCAN": -5.8, "PBEsol": -5.84}, "η_in_HSE06": 0.99}, {"nucleus": "¹⁷O", "count": 1, "place_Å": "-0.83 0.80 -1.54", "from_the_nearest_atom_with_the_most_spin_Å": 1.39, "neighbours": "1 N at 1.39 Å and 3 Y at 2.27 to 2.54 Å", "spin_on_each_atom": {"HSE06": 0.175, "DD-PBE0": 0.174, "r²SCAN": 0.177, "PBEsol": 0.196}, "spin_in_its_sphere_in_HSE06": {"s": 0.003, "p": 0.137}, "isotropic_a_MHz": {"HSE06": -18.1, "DD-PBE0": -18.7, "r²SCAN": -31.1, "PBEsol": -7.23}, "core's_part_of_a_in_HSE06_MHz": 25.2, "axial_b_MHz": {"HSE06": -32.4, "DD-PBE0": -32.3, "r²SCAN": -31.6, "PBEsol": -33.2}, "principal_values_in_HSE06_MHz": [-82.9, 16.1, 12.4], "axis_of_b_in_HSE06": "0.71 0.70 -0.05", "quadrupole_coupling_eQVzz/h_MHz": {"HSE06": -11.4, "DD-PBE0": -11.5, "r²SCAN": -11.4, "PBEsol": -10.5}, "η_in_HSE06": 0.5}, {"nucleus": "¹⁷O", "count": 1, "place_Å": "-0.98 -2.31 0.87", "from_the_nearest_atom_with_the_most_spin_Å": 2.99, "neighbours": "3 Y at 2.18 to 2.20 Å", "spin_on_each_atom": {"HSE06": 0.02, "DD-PBE0": 0.02, "r²SCAN": 0.024, "PBEsol": 0.031}, "spin_in_its_sphere_in_HSE06": {"s": 0.001, "p": 0.017}, "isotropic_a_MHz": {"HSE06": -6.55, "DD-PBE0": -6.53, "r²SCAN": -8.1, "PBEsol": -6.11}, "core's_part_of_a_in_HSE06_MHz": 2.74, "axial_b_MHz": {"HSE06": -3.51, "DD-PBE0": -3.43, "r²SCAN": -4.14, "PBEsol": -4.78}, "principal_values_in_HSE06_MHz": [-13.6, -3.07, -3.01], "axis_of_b_in_HSE06": "0.16 0.85 -0.49", "quadrupole_coupling_eQVzz/h_MHz": {"HSE06": 0.94, "DD-PBE0": 0.95, "r²SCAN": 1.06, "PBEsol": 1.01}, "η_in_HSE06": 0.34}, {"nucleus": "¹⁷O", "count": 1, "place_Å": "1.93 0.11 -1.70", "from_the_nearest_atom_with_the_most_spin_Å": 2.73, "neighbours": "1 Al at 1.81 Å and 3 Y at 2.30 to 2.45 Å", "spin_on_each_atom": {"HSE06": 0.013, "DD-PBE0": 0.012, "r²SCAN": 0.015, "PBEsol": 0.017}, "spin_in_its_sphere_in_HSE06": {"s": 0.001, "p": 0.01}, "isotropic_a_MHz": {"HSE06": -3.99, "DD-PBE0": -3.98, "r²SCAN": -4.98, "PBEsol": -3.87}, "core's_part_of_a_in_HSE06_MHz": 1.67, "axial_b_MHz": {"HSE06": -2.31, "DD-PBE0": -2.28, "r²SCAN": -2.8, "PBEsol": -2.81}, "principal_values_in_HSE06_MHz": [-8.6, -1.8, -1.56], "axis_of_b_in_HSE06": "-0.60 0.36 0.71", "quadrupole_coupling_eQVzz/h_MHz": {"HSE06": -1.95, "DD-PBE0": -1.94, "r²SCAN": -1.85, "PBEsol": -1.83}, "η_in_HSE06": 0.25}, {"nucleus": "⁸⁹Y", "count": 1, "place_Å": "0.80 1.55 -3.20", "from_the_nearest_atom_with_the_most_spin_Å": 3.35, "neighbours": "6 O at 2.19 to 2.44 Å", "spin_on_each_atom": {"HSE06": 0.006, "DD-PBE0": 0.006, "r²SCAN": 0.007, "PBEsol": 0.008}, "spin_in_its_sphere_in_HSE06": {"s": 0.001, "p": 0.004, "d": 0.005, "f": 0.001}, "isotropic_a_MHz": {"HSE06": -5.84, "DD-PBE0": -5.8, "r²SCAN": -6.96, "PBEsol": -7.27}, "axial_b_MHz": {"HSE06": -0.83, "DD-PBE0": -0.82, "r²SCAN": -0.95, "PBEsol": -1.04}, "principal_values_in_HSE06_MHz": [-7.49, -5.04, -4.98], "axis_of_b_in_HSE06": "-0.70 -0.02 0.71"}, {"nucleus": "¹⁷O", "count": 1, "place_Å": "-3.30 0.34 0.68", "from_the_nearest_atom_with_the_most_spin_Å": 3.07, "neighbours": "4 Y at 2.24 to 2.34 Å", "spin_on_each_atom": {"HSE06": 0.009, "DD-PBE0": 0.009, "r²SCAN": 0.01, "PBEsol": 0.013}, "spin_in_its_sphere_in_HSE06": {"p": 0.007}, "isotropic_a_MHz": {"HSE06": -2.63, "DD-PBE0": -2.63, "r²SCAN": -3.28, "PBEsol": -2.42}, "core's_part_of_a_in_HSE06_MHz": 1.21, "axial_b_MHz": {"HSE06": -1.73, "DD-PBE0": -1.7, "r²SCAN": -2.05, "PBEsol": -2.2}, "principal_values_in_HSE06_MHz": [-6.09, -0.97, -0.84], "axis_of_b_in_HSE06": "0.98 -0.09 -0.17", "quadrupole_coupling_eQVzz/h_MHz": {"HSE06": 0.72, "DD-PBE0": 0.72, "r²SCAN": 0.7, "PBEsol": 0.64}, "η_in_HSE06": 0.7}, {"nucleus": "⁸⁹Y", "count": 1, "place_Å": "-1.93 -0.81 -3.16", "from_the_nearest_atom_with_the_most_spin_Å": 3.47, "neighbours": "6 O at 2.19 to 2.54 Å", "spin_on_each_atom": {"HSE06": 0.004, "DD-PBE0": 0.004, "r²SCAN": 0.005, "PBEsol": 0.006}, "spin_in_its_sphere_in_HSE06": {"s": 0.001, "p": 0.004, "d": 0.002, "f": 0.001}, "isotropic_a_MHz": {"HSE06": -4.53, "DD-PBE0": -4.51, "r²SCAN": -5.59, "PBEsol": -5.73}, "axial_b_MHz": {"HSE06": -0.73, "DD-PBE0": -0.73, "r²SCAN": -0.86, "PBEsol": -0.95}, "principal_values_in_HSE06_MHz": [-6.0, -3.8, -3.79], "axis_of_b_in_HSE06": "0.31 0.63 0.71"}], "agreement_between_methods": {"about": "Each is against HSE06. The overlap is 1 − Σ|s − s′|/Σ(|s| + |s′|) over all atoms, and is 1 where their spins are the same. The counts and the mean are over the shells above that have a principal value of 5 MHz or more in HSE06, and the mean is of the changes' sizes, in the principal value whose axis lies nearest to that of HSE06's largest. DD-PBE0 has nearly HSE06's share of exact exchange in this host, so their agreement is little test.", "DD-PBE0": {"overlap_of_the_atoms'_spins": 1.0, "shells_with_the_same_sign_of_a": "8 of 8", "same_strongest_shell": true, "mean_change_in_the_largest_principal_value_percent": 1}, "r²SCAN": {"overlap_of_the_atoms'_spins": 0.98, "shells_with_the_same_sign_of_a": "8 of 8", "same_strongest_shell": true, "mean_change_in_the_largest_principal_value_percent": 19}, "PBEsol": {"overlap_of_the_atoms'_spins": 0.94, "shells_with_the_same_sign_of_a": "8 of 8", "same_strongest_shell": true, "mean_change_in_the_largest_principal_value_percent": 16}}, "host_crystal": {"space_group": "Ia-3", "primitive_cell_Å": ["5.3045 5.3045 5.3045", "5.3045 -5.3045 -5.3045", "-5.3045 5.3045 -5.3045"], "supercell_matrix": [[-1, 1, 0], [0, -1, 1], [1, 2, 1]], "nearest_image_Å": 15}, "run_times": ["a rough start in PBEsol or PBEsol+U, an HSE06 relaxation, and the couplings in HSE06 and then in the three other methods, in VASP (160 atoms): 10,883 s on 32 vCPUs (AMD EPYC)."]}